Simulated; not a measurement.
{"formula": "Ca2Pt4SnSb3", "space_group": "P-4m2", "property": "Mössbauer parameters", "of": {"nucleus": "121Sb"}, "method": {"name": "r²SCAN", "program": "dft", "known_error": "In our tests its isomer shifts missed 16 measured ones by 0.5 mm/s on average, and its quadrupole couplings missed 83 measured ones of various elements, three of them Sb's, by 10% in the median."}, "notes": ["The parameters are for atoms at rest. Velocities are for the γ ray of 37.13 keV. The coupling is eQVzz, for the ground level's tabulated quadrupole moment Q of −543 mb (Stone, IAEA, INDC(NDS)-0833, 2021). A site's number counts its element's sites in the structure's order.", "The isomer shift is against InSb, from the density at the nucleus by a straight line that is fitted to the measured shifts of 16 sites. In our tests that line put InSb itself at +0.47 mm/s, and not at zero. How well it ranks similar crystals hasn't been tested.", "Spin–orbit coupling is left out, which can move the gradients at and beside Pt, Sn and Sb. In our tests it moved some heavy elements' by next to nothing, and Bi's in Bi₂Se₃ by over half."], "caution": "Some of these results are doubtful; see the notes after them.", "structure": {"cell": {"a": 4.572, "c": 10.76}, "sites": [["Ca", "2g", 0, 0.5, 0.2333], ["Pt", "1a", 0, 0, 0], ["Pt", "1b", 0.5, 0.5, 0], ["Pt", "2g", 0, 0.5, 0.6304], ["Sn", "1c", 0.5, 0.5, 0.5], ["Sb", "1d", 0, 0, 0.5], ["Sb", "2g", 0, 0.5, 0.8708]], "relaxed_in": "r²SCAN", "starting_structure": "a calculated one from the Alexandria database"}, "values": {"sites": {"Sb1": {"isomer_shift_mm_per_s": 0.38, "quadrupole_coupling_mm_per_s": 4.67, "Vzz_1e21_V_per_m2": -10.7, "asymmetry": 0, "Vzz_axis": "along c"}, "Sb2": {"isomer_shift_mm_per_s": 1.9, "quadrupole_coupling_mm_per_s": -0.59, "Vzz_1e21_V_per_m2": 1.34, "asymmetry": 0.16, "Vzz_axis": "at right angles to c"}}, "mean_isomer_shift_mm_per_s": 1.39}, "ground_state": {"method": "r²SCAN", "program": "dft", "energy_above_hull_meV_per_atom": 93, "magnetic_order": "none"}, "notes_on_the_results": {"notes": ["At Sb2, a coarser mesh of k-points changes the quadrupole coupling by 0.05 mm/s.", "By Löwdin's projections, Sb1's valence shell holds 1.63 s and 3.39 p electrons, of which the p orbital along the axis of Vzz holds 1.27 electrons, and the two across it 1.06 each on average; Sb2's valence shell holds 1.58 s and 3.58 p electrons, of which the p orbital along the axis of Vzz holds 1.20 electrons, and the two across it 1.19 each on average. These counts move charge from anions to cations, so they compare only between sites with like neighbours, and to about 0.03 electron. In our tests such counts followed large changes of a gradient, but not always those of about 10%. In a few test crystals an s electron was worth about −19 mm/s of shift, and a p electron +1."]}, "run_times": {"this_property": ["r²SCAN single point with electric field gradients (10 atoms, 1,690 k-points): 51 s on 16 vCPUs (Intel Xeon).", "r²SCAN single point with electric field gradients (10 atoms, 784 k-points): 71 s on 4 vCPUs (Intel Xeon).", "r²SCAN single point (10 atoms, 384 k-points): 61 s on 4 vCPUs (Intel Xeon).", "Together these used 22 vCPU-minutes."]}}